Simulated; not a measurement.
{"formula": "Mg4Rh", "space_group": "Pbam", "property": "optical response and colour of a metal", "method": {"name": "r²SCAN", "program": "dft", "known_error": "In our tests on 21 metals, its reflectance near 633 nm missed the measured one by 4 percentage points in the median, but by 19 to 28 in copper, TiN and AuAl₂, and in an earlier test by 38 in VN."}, "notes": ["The spectrum is that of independent particles, without local fields or spin–orbit coupling. The free electrons' damping isn't calculated, but taken as 0.1 eV. The transitions between bands are smeared by 0.1 eV, and their lifetimes, which would smooth peaks and dips, are left out.", "A reflectance is a flat surface's at normal incidence, and the colour is that of its mirror reflection in daylight. They and ε are means over polarisations. The film is free-standing and has that mean ε, and the sunlight is AM1.5G. The sphere is far smaller than the wavelength, and a value for a range is a mean over photon energy. The dip is the lowest clear local minimum from 390 to 750 nm, and its place is only rough.", "The lowest plasmon is taken as the first energy at which ε₁ rises through zero with an ε₂ under 2, or under 5 if that zero is sharp. The strongest peak of energy loss can lie far higher. Over 8 eV ε₁ often grazes zero, so the plasmon can be many eV wide, and another zero could have counted. Its energy hasn't been tested against measurement.", "The remaining notes are on the crystal's structure and ground state.", "Another structure of this formula, one from Alexandria in space group I4/m, lies 95 meV per atom below the crystal."], "structure": {"cell": {"a": 5.496, "b": 7.928, "c": 4.617}, "sites": [["Mg", "4g", 0.0882, 0.3268, 0], ["Mg", "4h", 0.2288, 0.0809, 0.5], ["Rh", "2a", 0, 0, 0]], "relaxed_in": "r²SCAN", "starting_structure": "a calculated one from the Alexandria database"}, "values": {"unscreened_plasma_energy_of_free_electrons_eV": 5.69, "least_unscreened_plasma_energy_over_polarisations_eV": 5.27, "polarisation_of_plasmon_and_onset": "along a", "lowest_plasmon_eV": 11.25, "interband_onset_eV": null, "reflectance_percent": {"450 nm": 58, "550 nm": 62, "633 nm": 61, "650 nm": 61}, "permittivity_at_633_nm": {"ε1": -8.0, "ε2": 15}, "dip_in_reflectance": {"wavelength_nm": 480, "reflectance_percent": 57}, "interband_ε2": {"0.5 eV": 54, "0.75 eV": 35, "1 eV": 27, "1.25 eV": 14, "1.5 eV": 13, "2 eV": 14, "3 eV": 10, "5 eV": 2.9}, "plasmonic_quality_−ε1/ε2_at_633_nm": 0.53, "colour_CIELAB": {"L*": 82, "a*": 0, "b*": 3, "C*": 3}, "sunlight_absorbed_by_an_opaque_piece_percent": 29, "daylight_through_a_10_nm_film_percent": 30, "width_of_hyperbolic_range_eV": 0.0, "absorption_of_a_small_sphere_in_water_um2_per_um3": {"400 to 700 nm": 20, "700 to 1350 nm": 5.0}, "mean_interband_ε2_from_800_to_2500_nm": 27}, "ground_state": {"method": "r²SCAN", "program": "dft", "energy_above_hull_meV_per_atom": 105, "magnetic_order": "none"}, "notes_on_the_results": {"notes": ["The free electrons' plasma energy is 5.69 eV (6.0 along a, 5.3 along b and 5.8 along c). The plasmon is given for light polarised along a, where the crystal conducts best. With the transitions between bands, the lowest plasmon lies at 11.25 eV, where that polarisation's ε₁ rises through zero and ε₂, with the free electrons' part, is 0.58.", "For light polarised along a, the ε₂ of the transitions between bands is already over 1 at 0.3 eV, the lowest energy that is looked at, so no onset is given. A clear window, in which it stays under 1 just above the plasmon, is looked for only where the plasmon lies under 5 eV.", "At 633 nm, by axis, ε is −3.9 + 12i along a, −11 + 20i along b and −8.8 + 13i along c. Depending on the polarisation, it reflects 53% along a, 66% along b and 64% along c, a contrast of 13 points.", "The absorption of a small sphere of it in water has no strong, clear peak between 0.5 and 5 eV, but rises to 179 μm² per μm³ by 5 eV. The sphere's plasmon needs ε₁ near −3.5 and a small ε₂."]}, "run_times": {"this_property": ["r²SCAN single point with independent-particle optics (10 atoms, 288 k-points, 144-point k-mesh for the optics, 128 bands, k·p interpolation between the k-points): 2.8 min on 4 vCPUs (Intel Xeon)."]}}